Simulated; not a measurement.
{"formula": "Cs2NbBrCl6", "space_group": "P-1", "property": "relaxed structure and formation energy", "method": {"name": "r²SCAN+rVV10", "program": "dft"}, "notes": ["DFT took every step of the relaxation. No distortion of lower symmetry was looked for, except any that an order of spins or orbitals brings, so the crystal may be unstable against one.", "The hull is built from a list of measured and predicted phases of these elements, in the same method. Most of those were relaxed by a learned potential and then loosely by DFT, which in a few left the potential's cell as it was.", "In our tests the cohesive energies of 22 transition metals missed by 0.4 eV per atom on average, and a compound carries its elements' errors in proportion.", "A label such as Cl1 counts that element's sites, in the structure's order.", "The formation energy is relative to bcc Cs, bcc Nb, solid Br₂ and Cl₂ molecules.", "Our list of phases has no other structure of this formula, so none was compared."], "caution": "Some of these results are doubtful; see the notes after them.", "values": {"formation_energy_eV_per_atom": -1.841, "energy_above_hull_meV_per_atom": 57, "cohesive_energy_eV_per_atom": 3.61, "band_gap_eV": 0.95, "gap_is_direct": false, "least_direct_gap_eV": 0.98, "density_g_per_cm3": 3.26, "volume_Å3_per_atom": 33.21, "magnetic_order": "none", "dimensions_of_bonding": 3, "is_polar": false, "nearest_neighbours_Å": {"Nb–Cl": 2.33, "Cs–Cl": 3.53, "Cs–Br": 3.61}, "neighbours": {"Cs": "8 Cl at 3.53 to 3.87 Å and 2 Br at 3.61 and 3.63 Å", "Nb": "6 Cl (2 at 2.33, 2 at 2.38 and 2 at 2.39 Å) [NbCl₆ octahedron]", "Br": "4 Cs (2 at 3.61 and 2 at 3.63 Å)", "Cl1": "1 Nb at 2.39 Å and 3 Cs (1 at 3.53, 1 at 3.59 and 1 at 3.68 Å)", "Cl2": "1 Nb at 2.38 Å and 3 Cs (1 at 3.55, 1 at 3.59 and 1 at 3.64 Å)", "Cl3": "1 Nb at 2.33 Å and 2 Cs at 3.68 and 3.87 Å"}, "lowest_mixture_of_other_formulas": [{"formula": "CsNbCl6", "space_group": "C2/c", "share_of_atoms": 0.8, "formation_energy_eV_per_atom": -1.857, "structure_is_from": "the Materials Project"}, {"formula": "CsBr", "space_group": "Pm-3m", "share_of_atoms": 0.2, "formation_energy_eV_per_atom": -2.06, "structure_is_from": "the Materials Project"}], "energy_above_that_mixture_meV_per_atom": 57}, "structure": {"cell": {"a": 5.933, "b": 7.083, "c": 8.688, "alpha": 74.08, "beta": 73.25, "gamma": 77.12}, "sites": [["Cs", "2i", 0.118, 0.3705, 0.298], ["Nb", "1a", 0, 0, 0], ["Br", "1h", 0.5, 0.5, 0.5], ["Cl", "2i", 0.075, 0.8928, 0.2687], ["Cl", "2i", 0.2762, 0.7251, 0.9156], ["Cl", "2i", 0.2992, 0.1981, 0.9114]], "relaxed_in": "r²SCAN+rVV10", "before_relaxation": {"source": "a calculated one from the Alexandria database", "space_group": "P-1", "cell": {"a": 6.025, "b": 7.408, "c": 9.255, "alpha": 75.89, "beta": 73.96, "gamma": 79.69}, "sites": [["Cs", "2i", 0.1139, 0.3896, 0.2901], ["Nb", "1a", 0, 0, 0], ["Br", "1h", 0.5, 0.5, 0.5], ["Cl", "2i", 0.0872, 0.9134, 0.2478], ["Cl", "2i", 0.2735, 0.7445, 0.9168], ["Cl", "2i", 0.29, 0.2037, 0.9091]]}}, "notes_on_the_results": {"notes": ["No moments survive from a start with parallel spins.", "The band gap is indirect, from Γ to the zone-boundary point k = (0.5, 0, 0.5). The least direct gap lies at the zone-boundary point k = (0.5, 0, 0.5). Here k is in the reciprocal axes of the conventional cell.", "At its size, the gap in r²SCAN+rVV10 is typically 20 to 40% too narrow, by our tests, and can be under half the real one."], "on_the_method": {"known_error": "On compounds with a large volume per atom in our tests, it missed measured formation enthalpies by 0.06 eV per atom and volumes by 1.7% on average. Its competing phases and elements may have used any of our builds. Put on one zero, their energies agreed within 0.13 meV per atom in nine of ten, but about one magnetic run in fifty ended in another state."}}, "run_times": {"relaxation_and_ground_state": ["The learned potential PET-MAD, first guess at the structure, which DFT may not use (10 atoms): 13 s on 4 vCPUs (Intel Xeon).", "r²SCAN+rVV10 single point, 7 runs (10 atoms): from 6 s (30 k-points, spin-polarised) to 20 s (140 k-points) on 16 vCPUs, summing to 78 s.", "r²SCAN+rVV10 relaxation, 5 runs (10 atoms): from 7 s (32 k-points, 9 steps) to 23 s (60 k-points, 6 steps) on 16 vCPUs, summing to 63 s.", "r²SCAN+rVV10 single point with band energies, 3 runs (10 atoms, 72 k-points): from 7 s (bands at 239 k-points) to 12 s (bands at 44 k-points) on 16 vCPUs, summing to 28 s.", "Together these used 46 vCPU-minutes."]}}